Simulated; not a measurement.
{"formula": "Tl2TiW3O12", "space_group": "R-3m", "property": "effective masses", "method": {"name": "r²SCAN without spin–orbit coupling or phonons, as the bare bands' conductivity masses, averaged over each edge's carriers at 300 K", "program": "The DFT code and BoltzTraP2 26.3.1", "known_error": "Without spin–orbit coupling, masses in compounds of Tl, Pb, Bi, Po or At can be far off, and in our tests on two lead chalcogenides were about four times the measured ones or more."}, "notes": ["A carrier's mass is the harmonic mean over directions.", "The distance to the next band is the least at one k-point, among the states within 0.1 eV of the edge.", "Spin–orbit coupling on its heavy atoms can change the masses markedly.", "Coordinates of k are in the reciprocal axes of the conventional cell.", "The remaining notes are on the crystal's structure and ground state.", "The gap in r²SCAN is typically 20 to 30% too narrow, by our tests.", "With spin–orbit coupling a gap in r²SCAN is usually too narrow, so it needn't be nearer the real one than the gap without."], "caution": "Some of these results are doubtful; see the notes after them.", "structure": {"cell": {"a": 7.262, "c": 17.625}, "sites": [["Tl", "6c", 0, 0, 0.3502], ["Ti", "3a", 0, 0, 0], ["W", "9d", 0.5, 0, 0.5], ["O", "18h", 0.1227, 0.8773, 0.1884], ["O", "18h", 0.1255, 0.8745, 0.9356]], "relaxed_in": "r²SCAN", "starting_structure": "a calculated one from the Alexandria database"}, "values": {"electron_mass_mₑ": 1.3, "electron_masses_by_direction_mₑ": {"in the ab plane": 0.93, "along c": 10}, "electron_density_of_states_mass_mₑ": 4.3, "effective_density_of_conduction_states_at_300_K_per_cm3": 2.2e+20, "conduction_bottom_at": "Γ", "distance_to_the_next_conduction_band_eV": 0.0, "hole_mass_mₑ": 2.4, "hole_masses_by_direction_mₑ": {"in the ab plane": 3.2, "along c": 1.6}, "hole_density_of_states_mass_mₑ": 8.4, "effective_density_of_valence_states_at_300_K_per_cm3": 6.1e+20, "valence_top_at": "near k = (0.24, 0.38, 1)", "distance_to_the_next_valence_band_eV": 0.0}, "ground_state": {"method": "r²SCAN", "program": "dft", "energy_above_hull_meV_per_atom": 26, "magnetic_order": "none"}, "notes_on_the_results": {"notes": ["Two bands meet at the conduction bottom, to within 5 meV.", "HSE06 puts the valence top at zone-boundary point k = (0, 0, 1.5), so the holes' masses may differ from these.", "The remaining notes are on the crystal's structure and ground state.", "The crystal lies 26 meV per atom above another structure of this formula, one built by analogy with a form of Tl₂TiTe₃O₁₂, in space group C2."]}, "run_times": {"this_property": ["r²SCAN single point with band energies, 3 runs (18 atoms, 50 k-points): from 10 s (bands at 1 k-point) to 22 s (bands at 32 k-points) on 4 vCPUs (Intel Xeon), summing to 47 s.", "r²SCAN single point with band energies, 4 runs (18 atoms, 50 k-points): from 19 s (bands at 256 k-points) to 55 s (bands at 320 k-points) on 16 vCPUs (Intel Xeon), summing to 2.3 min.", "BoltzTraP2, band interpolation and Boltzmann transport (18 atoms, 10 bands, 459 irreducible k-points): 13 s on 4 vCPUs (AMD EPYC).", "Together these used 41 vCPU-minutes."]}}